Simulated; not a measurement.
{"formula": "SrO3", "space_group": "Aea2", "property": "band gap under pressure", "method": {"name": "r²SCAN, from cells of slightly less and more volume with the shape and atoms relaxed, at 0 K", "program": "dft", "known_error": "In our tests of r²SCAN on nine mostly stiff crystals without moments, the gap's dE/d ln V was on average 1.0 eV from the measured one and its dE/dP 7 meV per GPa, though a soft crystal's error per GPa can be many times that."}, "notes": ["The remaining notes are on the crystal's structure and ground state.", "The gap in r²SCAN is typically 20 to 30% too narrow, by our tests."], "caution": "Some of these results are doubtful; see the notes after them.", "values": {"gap_slope_with_pressure_meV_per_GPa": 9.6, "gap_slope_with_log_volume_eV": -0.59, "least_direct_gap_slope_with_log_volume_eV": -0.59, "hydrostatic_bulk_modulus_GPa": 61.5}, "structure": {"cell": {"a": 5.862, "b": 6.533, "c": 5.952}, "sites": [["Sr", "4a", 0, 0, 0], ["O", "4a", 0, 0, 0.4729], ["O", "8b", 0.1199, 0.1432, 0.6168]], "relaxed_in": "r²SCAN", "starting_structure": "a calculated one, made by putting other elements into a structure from the Materials Project or the Crystallography Open Database and relaxing it with the learned potential PET-OMat"}, "ground_state": {"method": "r²SCAN", "program": "dft", "energy_above_hull_meV_per_atom": 71, "band_gap_eV": 2.88, "magnetic_order": "none"}, "notes_on_the_results": {"notes": ["With 2% less and more volume (steps of 0.02 in ln V), and the shape and atoms relaxed, the pressure changes by +1.28 and −1.17 GPa, which is a bulk modulus of 61.5 GPa. Each 1% of volume changes a by 0.70%, b by −0.13% and c by 0.42%.", "The r²SCAN gap changes by +15 meV when squeezed and by −9 meV when stretched, so dE/d ln V is −0.59 eV and dE/dP is 9.6 meV per GPa. The two sides differ, so that slope is rough.", "The gap stays direct, so the least direct gap has nearly the same slope.", "A slope of under 1 eV in the volume is within the method's error, so even its sign is unsure."]}, "run_times": {"this_property": ["r²SCAN relaxation in a fixed cell, 8 runs (8 atoms, 392 k-points): from 7 s to 12 s (both of those: 4 steps) on 16 vCPUs (AMD EPYC), summing to 72 s.", "r²SCAN single point with band energies, 3 runs (8 atoms, bands at 59 k-points): from 11 s (72 k-points) to 12 s (96 k-points) on 4 vCPUs (AMD EPYC), summing to 35 s.", "Together these used 22 vCPU-minutes."]}}